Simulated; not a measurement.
{"formula": "Ba2Ce3O8", "space_group": "C2/m", "property": "band gap", "method": {"name": "HSE06, without phonons or spin–orbit coupling, but for the values that name the coupling", "program": "dft", "known_error": "In our three tests on gaps that end in an empty f level, HSE06 without spin–orbit coupling lay 0 to 1.1 eV above the measured optical gap."}, "notes": ["HSE06's band edges were sought on its k-mesh, at points where the ground state's bands lie at or near their edges, and where its own levels pointed to a narrower gap. So a place that symmetry doesn't fix is usually taken from those bands, and is only rough.", "The change that spin–orbit coupling makes to the gap is from HSE06 made self-consistent with it.", "Coordinates of k are in the reciprocal axes of the conventional cell."], "values": {"band_gap_eV": 4.3, "gap_type": "indirect, but nearly direct", "valence_top_at": "near k = (0, 0.62, 0)", "conduction_bottom_at": "zone-boundary point k = (0, 0, 0.5)", "least_direct_gap_eV": 4.32, "least_direct_gap_at": "near k = (0.26, 0, −0.45)", "band_gap_with_spin_orbit_eV": 4.16, "valence_top_with_spin_orbit_at": "near k = (0, 0.4, 0)", "least_direct_gap_with_spin_orbit_eV": 4.18}, "structure": {"cell": {"a": 12.433, "b": 7.191, "c": 6.015, "beta": 111.95}, "sites": [["Ba", "4i", 0.288, 0, 0.8487], ["Ce", "2a", 0, 0, 0], ["Ce", "4h", 0, 0.2588, 0.5], ["O", "4i", 0.093, 0, 0.4097], ["O", "4i", 0.4014, 0, 0.5495], ["O", "8j", 0.1041, 0.211, 0.8895]], "relaxed_in": "r²SCAN", "starting_structure": "a calculated one from the Alexandria database"}, "ground_state": {"method": "r²SCAN", "program": "dft", "energy_above_hull_meV_per_atom": 89, "band_gap_eV": 2.66, "magnetic_order": "none"}, "run_times": {"this_property": ["HSE06 single point with band energies, 2 runs (13 atoms): 3.0 min (30 k-points, bands at 10 k-points) and 3.2 min (48 k-points, bands at 9 k-points) on 16 vCPUs (Intel Xeon).", "r²SCAN+SOC single point with band energies (13 atoms, 30 k-points, with a search for the band edges over many further k-points): 9 s on 16 vCPUs (AMD EPYC).", "HSE06+SOC single point with band energies (13 atoms, 30 k-points, bands at 3 k-points): 12 min on 16 vCPUs (Intel Xeon).", "Together these used 4.9 vCPU-hours."]}}